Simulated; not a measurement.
{"step": "MoOCl3* → MoCl3* + O*", "covered_by": "NH*, 12 in the cell, or 10.7 a nm²", "face": "Mo(110)", "about": "Part of a network of reactions for the thermal atomic layer deposition of Mo on itself. The slab was cut from the crystal at rev-vdW-DF2's lattice (a = 3.149 Å), and is 6.7 Å thick, with its lowest 50% of atoms held. In rev-vdW-DF2's tests of this slab with Cl, CO and an adatom, a finer k-mesh than the energies' moved an energy of adsorption by up to 0.03 eV (1.5%), a wider cell (where the site was the same) by 0.02 eV (0.8%), and more held layers by 0.02 eV (0.9%), where the percentages are of those energies' mean size. ", "method": "Plane-wave PAW DFT in our DFT code. rev-vdW-DF2 made the structures and vibrations, from starts that learned potentials proposed, and r²SCAN+rVV10, optB88-vdW and RPBE are single points on those structures. optB88-vdW is close kin to rev-vdW-DF2, so their agreement shows little. RPBE has no dispersion, so it binds large fragments too weakly, to the slab and to each other. A star marks what is adsorbed. Energies are electronic, with no zero-point energy unless they say so. PET-MAD ran with D3 dispersion. The slab is Mo64, with its lowest 32 atoms held, in a cell of 1.12 nm² by 22.5 Å, with a dipole correction. Its k-mesh is 2×2 shifted for structures and 3×3 for energies, which are extrapolated from a Gaussian smearing of 0.2 eV. Each energy had a search for lower electronic states. rev-vdW-DF2's also tested for a magnet, and the other methods have spin only where it found one. In a bond or a structure the slab's atoms are marked (s) and the layer's (l), and z is from the slab's highest atom under the layer alone. Atoms count as bonded within 1.22 times the sum of their covalent radii plus 0.1 Å, and hollows of different stacking aren't told apart. Wavenumbers are with the slab held still, so by the reduced mass the stretch of a bond to one of its atoms is too low, by up to about half where that atom is much the lighter. The layer is held still too, so the stretch of a heavy atom's bond to one of its light atoms can be several times too low. The layer's copies are spectators, and whatever the equation names is added to them. Every structure has that same count, which stay whole on the slab but are arranged anew, and its energy is taken against the layer alone, as its own search arranged it, which needn't be the lowest way. What is added can squeeze the spectators into the rest of a small cell, which can cost more than on a wide face at this coverage. Only a metal atom that is added, bare or in a complex, may bond to spectators, and not if one of its ligands is their like. Any other bond to one counts as another species, and so as another step. Whether such a layer would form, or last at a process's temperature, isn't tested here. Each reactant and product is at its lowest found, in a cell of its own with the whole layer. But MoOCl3* was sought by landing the free molecule, so a lower form may lie behind a barrier. A path may pass through such a form, and the values still count from the given one.", "the_layer_alone_in_rev-vdW-DF2": {"copies_by_their_bonds": {"N to 3 Mo": 8, "N to 4 Mo": 4}}, "search": "The learned potential PET-MAD began 18 scans and 40 guesses with the bonds half made, tried tops in 64 further arrangements of the spectators, and refined the lowest. DFT tried 2 of its lowest paths, and a lower one may exist. Moves between sites, of the spectators too, are taken to be faster than the step.", "known_errors": ["Against 15 barriers of small molecules on Ru, Rh, Ir and NiAl, derived from measurements (three are those of functionals that match molecular beams, one of them RPBE), the mean absolute error was 0.41 eV (46% of the mean size) in rev-vdW-DF2, 0.50 (55%) in r²SCAN+rVV10, 0.35 (39%) in optB88-vdW and 0.16 (18%) in RPBE. On average rev-vdW-DF2 put the 7 from the gas 0.56 eV (77%) too low, the 5 splittings on the surface 0.29 eV (31%) too low and the 3 recombinations 0.28 eV (22%) too high. In rev-vdW-DF2, 29 differences between them of over 0.2 eV (0.87 on average) were 58% off, and 86% had the right sign. So rev-vdW-DF2 missed our pass mark (0.2 eV and 25%, with differences under 50% off and 85% right in sign). RPBE met it. Trends between faces are barely tested. No measured case had a halogen, a precursor or a large ligand, or was on Mo or a silicide.", "In all 26 whole reactions that were checked against tabulated enthalpies (of metal halides, carbonyls and RuO₄), all four methods put the way from the gaseous precursor to the film too far uphill, by a mean 1.6 to 1.9 eV a molecule (47% to 57% of the mean size). Their spread doesn't show this error, and how it's shared among the steps is unknown.", "That check is of clean faces. Among spectators only two values were checked, water's binding among O on Ru and CO's barrier to burning among O on Rh (with 0.44 of a layer, against the measured 0.5), and the mean absolute error was 0.18 eV (20% of the mean size) in rev-vdW-DF2, 0.33 (37%) in r²SCAN+rVV10, 0.18 (21%) in optB88-vdW and 0.27 (30%) in RPBE. These are too few for a pass.", "A lower arrangement may exist. A fragment that is no step's reactant has seldom had such a start.", "Of 161 random states and tops on covered faces, a search twice as long from another seed found one lower by over 0.1 eV for 29 (18%), by 1.12 eV at most, and only a higher one for 25. It found one for 1 of the 2 that had none.", "In 14 random cases with no spin in the narrower cells, VASP's r²SCAN+rVV10 gave the saddles' heights over their two ends within 0.008 eV of this program's on average (1.0% of their mean size), and 0.04 eV at worst."], "outcome": "The top is a saddle that was converged on DFT's forces, with a negative curvature along its mode. DFT relaxations from its two sides gave the structures before and after it. Those could stop at 0.05 eV/Å, so either may be a shelf and no true minimum.", "top_above_the_reactants_eV": {"covered": {"r²SCAN+rVV10": 1.12, "optB88-vdW": 1.19, "RPBE": 1.11}, "clean": {"rev-vdW-DF2": 0.57, "r²SCAN+rVV10": 0.62, "optB88-vdW": 0.53, "RPBE": 0.46}}, "top_above_the_free_molecule_eV": {"covered": {"r²SCAN+rVV10": -2.05, "optB88-vdW": -1.64, "RPBE": 0.65, "signs": "differ, but only by RPBE's"}, "clean": {"rev-vdW-DF2": -4.8, "r²SCAN+rVV10": -5.2, "optB88-vdW": -4.75, "RPBE": -2.72}}, "rise_of_the_top_from_the_clean_face_eV": {"r²SCAN+rVV10": 3.15, "optB88-vdW": 3.11, "RPBE": 3.37, "signs": "agree"}, "entrance": "PET-MAD pressed the molecule through the layer onto the slab and lifted it off in several ways, and DFT relaxed only the highest point of the lowest one or two, with the height of its centre held and springs that keep its bonds from stretching far, which can raise it. A point whose layer then moved by over 0.8 Å is passed over, so the easiest way in may be lower. It lay 4.4 Å from the slab, and at -1.10 eV against the free molecule in rev-vdW-DF2. So no clear barrier over the gas was seen, but the potential may hide one further in.", "rates": {"about": "By transition-state theory, at kT/h over the highest in free energy of the top and the two sides, with no tunnelling, diffusion or count of equivalent paths. Where two fragments meet, a constant is per site, and is to be multiplied by both coverages. The adsorbate's atoms vibrate harmonically on a rigid slab, with imaginary modes and those under 50 cm⁻¹ raised to that, which understates the entropy of what is loosely bound. They leave out the layer's own vibrations and the entropy of its arrangements. The products apart have no energy here, so no rise to them is counted.", "°C": [200, 300, 400], "forward": {"rev-vdW-DF2_zero_point_change_to_the_top_eV": -0.01, "rev-vdW-DF2_prefactor_over_the_top_at_300_°C_per_s": "3.0e+12", "log10_rate_constant_per_s": {"rev-vdW-DF2": [-0.2, 2.1, 3.6], "r²SCAN+rVV10": [0.6, 2.7, 4.2], "optB88-vdW": [-0.1, 2.2, 3.7], "RPBE": [0.8, 2.9, 4.3], "range": [1.0, 0.8, 0.7], "range_without_RPBE": [0.8, 0.6, 0.6]}}, "from_the_gas": {"about": "Of an ideal gas that is trapped at every collision, and then either leaves or takes this step, on 15 sites a nm². It assumes a free way to where the path begins, which may be a ready hole in the layer, so the real chance may be orders of magnitude lower.", "collisions_per_site_and_s_at_10_Pa": [5500.0, 5000.0, 4600.0], "log10_chance_per_collision_if_the_way_in_is_free": {"rev-vdW-DF2": [0.0, 0.0, 0.0], "r²SCAN+rVV10": [0.0, 0.0, 0.0], "optB88-vdW": [0.0, 0.0, 0.0], "RPBE": [-14.7, -13.3, -12.3], "range": [14.7, 13.3, 12.3], "range_without_RPBE": [0.0, 0.0, 0.0]}}}, "in_rev-vdW-DF2": {"apart": {"MoOCl3*": "Mo to 3 Mo; Cl to 3 Mo; O to 3 Mo"}, "along_the_path": {"before": {"eV_against_the_top_on_the_structures_mesh": -1.02, "parting_Mo1–O5_Å": 2.03, "bonded": "Mo to 3 Mo; Cl to 2 Mo; O to 3 Mo"}, "top": {"eV_against_the_top_on_the_structures_mesh": 0.0, "parting_Mo1–O5_Å": 2.86, "bonded": "Mo to 3 Mo; Cl to 3 Mo; O to 3 Mo; Mo to a spectator's N"}, "after": {"eV_against_the_top_on_the_structures_mesh": -0.11, "parting_Mo1–O5_Å": 3.3, "bonded": "Mo to 3 Mo; Cl to 3 Mo; O to 3 Mo; Mo to a spectator's N"}}, "at_the_top": {"bonds_to_the_slab_Å": {"Mo1–Mo(s)": [2.38, 2.74, 3.04], "Cl2–Mo(s)": [2.5, 2.53, 2.63], "O5–Mo(s)": [2.03, 2.03, 2.06]}, "own_bonds_Å": {"Mo1–Cl3": 2.39, "Mo1–Cl4": 2.38}, "bader_charge_e": -1.68, "bader_charges_e": {"Mo1": 1.1, "Cl2": -0.53, "Cl3": -0.59, "Cl4": -0.6, "O5": -1.05}, "work_function_eV": {"the_layer_alone": 2.9, "with_it": 4.37}, "moment_of_the_cell_μB": 0.67, "wavenumbers_cm-1": "43i 60 75 88 108 146 163 193 212 232 293 302 362 464 512", "to_the_nearest_spectators_Å": ["Mo1–N(l) 2.16", "Cl3–H(l) 2.28", "O5–N(l) 2.50"], "structure_Å": "Mo1 0.00 0.00 2.01; Cl2 3.09 -0.53 1.95; Cl3 0.08 -1.71 3.68; Cl4 -0.39 1.86 3.45; O5 1.91 1.98 1.24; Mo(s) 0.31 -2.19 -0.08; Mo(s) -0.82 0.35 -0.20; Mo(s) 1.82 0.37 0.00; Mo(s) 3.03 -2.15 0.01; Mo(s) 4.65 0.36 0.04; Mo(s) 0.65 3.00 0.02; Mo(s) 3.36 2.99 0.17; N(l) -2.01 -0.51 1.41; H(l) -0.92 -3.12 2.20; N(l) 1.96 4.47 0.95"}}, "notes": ["Past the top further bonds part, to give MoCl2* + Cl* + O*, so the path doesn't end at the equation's products."], "doubts": ["Some of these results are doubtful; see the notes after them."], "notes_on_the_results": {"doubts": ["On PET-MAD 6 of 56 starts of MoOCl3* broke up, so it may split where it reaches the slab, as most of those starts put it in a ready hole in the layer. Its state is only the lowest that stayed whole.", "In rev-vdW-DF2 1 of 5 starts of MoOCl3* on the clean face didn't stay as they were. The lowest of those became MoOCl2* + Cl*, 0.23 eV below the given state, which may be short-lived.", "On PET-MAD 60 of 64 starts of MoOCl3* on the clean face broke up, so it may split as it lands. Its state is only the lowest that stayed whole."]}, "run_times": ["a search for a fragment's layers with the learned potential PET-MAD (100 atoms): 1,037 s on 16 vCPUs (AMD EPYC).", "anneals by molecular dynamics, and relaxations with a learned potential, and not DFT (88 atoms): 86 s on one shared H100.", "relaxations with a learned potential, and not DFT (88 atoms): 1 s on one shared H100.", "rev-vdW-DF2 relaxation of a slab in our DFT code, 5 runs (88 atoms): 40 to 140 s each on 16 vCPUs (AMD EPYC, Intel Xeon).", "rev-vdW-DF2 single point on a slab in our DFT code, with a search for lower electronic states, 3 runs (88 to 93 atoms): 32 to 446 s each on 16 vCPUs (AMD EPYC).", "a search for a fragment's poses with the learned potential PET-MAD (69 atoms): 358 s on 16 vCPUs (AMD EPYC).", "a search for a step's saddles with the learned potential PET-MAD, 2 runs (69 to 93 atoms): 811 to 2,301 s each on 16 vCPUs (AMD EPYC, Intel Xeon).", "a search for a fragment's poses among spectators with the learned potential PET-MAD (93 atoms): 1,063 s on 16 vCPUs (Intel Xeon).", "rev-vdW-DF2 search for a saddle and its ends in our DFT code, with the learned potential PET-MAD choosing the steps (93 atoms): 1,652 s on 16 vCPUs (Intel Xeon).", "r²SCAN+rVV10 single point on a slab in our DFT code, with a search for lower electronic states, 2 runs (88 to 93 atoms): 137 to 702 s each on 16 vCPUs (AMD EPYC, Intel Xeon).", "optB88-vdW single point on a slab in our DFT code, with a search for lower electronic states, 2 runs (88 to 93 atoms): 36 to 305 s each on 16 vCPUs (AMD EPYC).", "RPBE single point on a slab in our DFT code, with a search for lower electronic states, 2 runs (88 to 93 atoms): 51 to 382 s each on 16 vCPUs (AMD EPYC, Intel Xeon).", "rev-vdW-DF2 force constants of an adsorbate by finite differences in our DFT code (93 atoms): 989 s on 16 vCPUs (Intel Xeon)."]}